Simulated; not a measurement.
{"formula": "Sr3CaNi2W2O12", "space_group": "P1", "property": "band gap and magnetic moments under pressure", "method": {"name": "r²SCAN+U (U = 2.4 eV on Ni and 3 eV on W), from cells of slightly less and more volume with the shape and atoms relaxed, at 0 K", "program": "dft", "known_error": "In our tests of r²SCAN on nine mostly stiff crystals without moments, the gap's dE/d ln V was on average 1.0 eV from the measured one and its dE/dP 7 meV per GPa, though a soft crystal's error per GPa can be many times that, and those tests say nothing of a magnet's slopes."}, "notes": ["The slopes leave out spin–orbit coupling, which can change them.", "The remaining notes are on the crystal's structure and ground state.", "In our tests on oxides of divalent Mn or Ni, the gap in r²SCAN with a U was mostly too narrow, by up to 1.8 eV.", "r²SCAN+U can choose the wrong magnetic order, or give one to a crystal that really has none."], "values": {"gap_slope_with_pressure_meV_per_GPa": -11.7, "gap_slope_with_log_volume_eV": 1.8, "least_direct_gap_slope_with_log_volume_eV": null, "log_moment_slope_with_log_volume": -0.01, "hydrostatic_bulk_modulus_GPa": 155}, "structure": {"cell": {"a": 5.553, "b": 5.56, "c": 7.855, "alpha": 90.08, "beta": 90.03, "gamma": 90}, "sites": [["Sr", "1a", 0, 0, 0], ["Sr", "1a", 0.009, 0.0439, 0.5013], ["Sr", "1a", 0.5072, 0.5047, 0.0009], ["Ca", "1a", 0.5015, 0.5581, 0.4992], ["Ni", "1a", 0.0055, 0.5227, 0.7491], ["Ni", "1a", 0.5053, 0.0252, 0.2519], ["W", "1a", 0.0039, 0.523, 0.2538], ["W", "1a", 0.5072, 0.0241, 0.748], ["O", "1a", 0.0574, 0.5174, 0.0118], ["O", "1a", 0.2194, 0.7913, 0.2767], ["O", "1a", 0.2373, 0.81, 0.7276], ["O", "1a", 0.2786, 0.3185, 0.2933], ["O", "1a", 0.3039, 0.2991, 0.7086], ["O", "1a", 0.4516, 0.0422, 0.9896], ["O", "1a", 0.5579, 0.9927, 0.5085], ["O", "1a", 0.7178, 0.7543, 0.7816], ["O", "1a", 0.7388, 0.7382, 0.2201], ["O", "1a", 0.7782, 0.233, 0.7716], ["O", "1a", 0.7967, 0.2511, 0.2277], ["O", "1a", 0.9328, 0.5263, 0.4924]], "relaxed_in": "r²SCAN+U (U = 2.4 eV on Ni and 3 eV on W)", "starting_structure": "a calculated one from the Materials Project"}, "ground_state": {"method": "r²SCAN+U", "program": "dft", "energy_above_hull_meV_per_atom": 10, "band_gap_eV": 3.52, "band_gap_with_spin_orbit_eV": 3.46, "magnetic_order": "antiferromagnetic"}, "notes_on_the_results": {"notes": ["With 2% less and more volume (steps of 0.02 in ln V), and the shape and atoms relaxed, in the same magnetic order, the pressure changes by +3.24 and −2.94 GPa, which is a bulk modulus of 155 GPa. Each 1% of volume changes a by 0.30%, b by 0.37% and c by 0.33%, and the angles too.", "The r²SCAN+U gap changes by −39 meV when squeezed and by +33 meV when stretched, so dE/d ln V is 1.80 eV and dE/dP is −11.7 meV per GPa.", "The least direct gap is given no slope, since the cell folds the bands of a smaller one.", "The integral of the spin density's size, which is 0.20 μB per atom, changes by +0.02% when squeezed and by −0.02% when stretched, so d ln m/d ln V is −0.01."]}, "run_times": {"this_property": ["r²SCAN+U relaxation in a fixed cell, 11 runs (40 atoms, 84 k-points, spin-polarised): from 2.9 min (2 steps) to 7.9 min (5 steps) on 16 vCPUs (AMD EPYC), summing to 60 min.", "r²SCAN+U single point with band energies, 3 runs (40 atoms, 84 k-points, spin-polarised): from 2.7 min (bands at 49 k-points) to 3.8 min (bands at 87 k-points) on 16 vCPUs (AMD EPYC), summing to 9.3 min.", "Together these used 19 vCPU-hours."]}}